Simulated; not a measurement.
{"formula": "Zr2N2S", "space_group": "P6_3/mmc", "property": "surface energy and band edges", "of": {"face": "(1 0 -1 2)", "termination": "Zr, with N at 0.19 Å beneath it as cut"}, "method": {"name": "r²SCAN on a slab, with HSE06 for the band edges that are marked so", "program": "dft", "known_error": "In our tests on ten faces, ionisation energies were on average 0.4 eV off in HSE06 and 0.8 in r²SCAN, and up to 1.1 and 1.7 too low (MgO), and seven faces' affinities 0.3 and 0.4 eV off on average, and up to 0.9 and 1.2; the surface energy is untested."}, "notes": ["The band edges are the crystal's own, and leave out the face's states in the gap.", "The cut breaks 11.6 Zr–S (2.83 Å) and 7.7 Zr–N (2.13 Å) bonds per nm², for the two new faces together.", "The slab is bare and stoichiometric. A learned potential (PET-OMat) chose its cut and starting positions, from which r²SCAN relaxed it, with its middle held. A reconstruction may have been missed."], "values": {"surface_energy_J_per_m2": 1.74, "ionisation_energy_eV": 3.47, "electron_affinity_eV": 2.57, "ionisation_energy_hse06_eV": 3.75, "electron_affinity_hse06_eV": 2.33, "empty_surface_states_below_conduction_bottom_eV": 0.94, "tensile_surface_stress_averaged_over_directions_N_per_m": 0.8, "outer_atoms_move_out_from_slab_middle_A": {"Zr": -0.23}}, "structure": {"cell": {"a": 3.617, "c": 12.87}, "sites": [["Zr", "4f", "1/3", "2/3", 0.1021], ["N", "4f", "1/3", "2/3", 0.5677], ["S", "2b", 0, 0, 0.25]], "relaxed_in": "r²SCAN", "starting_structure": "a measured one from the Crystallography Open Database", "slab": {"atoms": 60, "thickness_A": 16.9, "surface_cell": {"a": 3.62, "b": 14.31, "gamma": 90.0}}}, "ground_state": {"method": "r²SCAN", "program": "dft", "energy_above_hull_meV_per_atom": 0, "magnetic_order": "none"}, "notes_on_the_results": {"notes": ["The remaining notes are on the crystal's structure and ground state.", "At its size, the gap in r²SCAN is typically 20 to 40% too narrow, by our tests, and can be under half the real one."]}, "run_times": {"this_property": ["The learned potential PET-OMat, first guess at the structure, which DFT may not use (10 atoms): 12 s on 4 vCPUs (Intel Xeon).", "The learned potential PET-OMat, screening and relaxations of candidate slabs, 3 runs (at most 128 atoms): from 56 s (1 face) to 5.6 min (14 faces) on 16 vCPUs, summing to 7.6 min.", "r²SCAN relaxation in a fixed cell (20 atoms, 15 k-points, cell with vacuum, 7 steps): 22 s on 4 vCPUs (Intel Xeon 6975P-C).", "r²SCAN single point, 3 runs: from 9 s (10 atoms, 96 k-points) to 21 s (20 atoms, 24 k-points, cell with vacuum) on 4 vCPUs (Intel Xeon), summing to 44 s.", "r²SCAN relaxation in a fixed cell, 5 runs (cell with vacuum): from 16 s (40 atoms, 10 k-points, 6 steps) to 40 s (60 atoms, 14 k-points, 6 steps) on 16 vCPUs (AMD EPYC), summing to 1.9 min.", "r²SCAN single point, 5 runs (cell with vacuum): from 13 s (40 atoms, 10 k-points) to 24 s (60 atoms, 16 k-points) on 16 vCPUs (AMD EPYC), summing to 94 s.", "r²SCAN single point, 4 runs: from 13 s (40 atoms, 4 k-points, cell with vacuum) to 31 s (40 atoms, 12 k-points, cell with vacuum) on 4 vCPUs (AMD EPYC), summing to 78 s.", "r²SCAN single point with band energies, 3 runs (cell with vacuum): from 32 s (40 atoms, 24 k-points, bands at 26 k-points) to 45 s (60 atoms, 16 k-points, bands at 21 k-points) on 16 vCPUs (AMD EPYC), summing to 2.0 min.", "r²SCAN single point with band energies, 2 runs (10 atoms, bands at 1 k-point): 6 s (72 k-points) and 7 s (192 k-points) on 4 vCPUs (AMD EPYC).", "HSE06 single point with band energies (10 atoms, 192 k-points, bands at 1 k-point): 18 s on 16 vCPUs (AMD EPYC).", "HSE06 single point, 3 runs (cell with vacuum): from 22 s (20 atoms, 8 k-points) to 1.8 min (40 atoms, 10 k-points) on 16 vCPUs (AMD EPYC), summing to 2.7 min.", "Together these used 4.5 vCPU-hours.", "These runs were for 3 cuts of its faces together."]}}